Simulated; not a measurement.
{"material": "amorphous SiO₂/largely crystalline HfO₂ with an oxide layer of 75% Eu and 25% Pr", "family": "dipole layers between amorphous silica and largely crystalline hafnia", "design": {"dopant": "Eu", "codopant": "Pr", "share": 25}, "added_cations_1e14_per_cm2": {"Eu": 5.44, "Pr": 1.81}, "method": "Learned potentials made this structure. NEP89 quenched the two films, and PET-MAD relaxed them, and then, with every mass set to 25 u, melted the middle of the stack at 5000 K, held it at 3200 K for 4.5 ps, cooled it to 1400 K in 9 ps and then to 100 K, and relaxed it. r²SCAN in VASP at 420 eV (PAW, Γ point, dipole correction) then relaxed it for up to 12 steps, towards 0.12 eV/Å. Atoms tagged 0 stayed where the potentials put them, and those tagged 2 moved as one body. A threshold shift is the vacuum step of a blank, which is the same stack with a layer of HfO₂, less this stack's. The learned potential is poor for open 4f shells, so it melted Y in place of Eu, and only the DFT relaxation tells the two apart. There Eu is trivalent, with its 4f electrons held in the core, so their levels are left out of the gap. The learned potential is poor for open 4f shells, so it melted La in place of Pr, and only the DFT relaxation tells the two apart. There Pr is trivalent, with its 4f electrons held in the core, so their levels are left out of the gap. Our DFT code has no PAW file of Eu, Gd or Yb with 4f in the core, so VASP calculated these cells. The undoped ones are our DFT code's.", "check_against_measurements": "This method missed its check: for six elements, differences between mean shifts were 0.32 V off, where 0.25 was allowed and predicting no change gives 0.44. That supports a large change's direction, and not its size. The other quantities are unchecked. No measured shift was compared for Eu. No measured shift was compared for Pr.", "limits": "There is no silicon channel, gate metal or fixed charge, and the layer was put at the interface by hand. The potentials have no explicit long-range electrostatics. PET-MAD's energies favour large dipoles more than r²SCAN's do, so it probably exaggerates differences between layers. The slab's free faces can set its gap. The melt's height is fixed by an assumed volume for each oxide, which the added thickness mostly repeats.", "note": "This is one small glass. Its step scatters from glass to glass by 0.6 to 1.2 V, depending on the layer, so only the mean of many is a prediction. A state's shares are of its weight inside VASP's PAW spheres, and another division would give other shares.", "caution": "Some of these results are doubtful; see the notes after them.", "zero_of_the_shifts": "The blank only adds HfO₂ to HfO₂, which should shift nothing, yet its vacuum step lies 0.26 ± 0.05 V from that of the stack with no layer, for an unknown cause. So the zero of these shifts is unsure by about that much, and those from the blank were mostly more negative than the measured ones.", "threshold_shift_of_all_cells_V": {"mean": -0.383, "standard_error": 0.066, "cells": 128, "mean_from_the_stack_with_no_layer": -0.118}, "r2SCAN": {"vacuum_step_hafnia_less_silica_eV": -2.298, "slab_gap_eV": 3.826, "highest_filled_state_shares": {"Si": 0.0, "O": 0.91, "Hf": 0.07, "Eu": 0.02, "Pr": 0.0}, "lowest_empty_state_shares": {"Si": 0.0, "O": 0.14, "Hf": 0.86, "Eu": 0.0, "Pr": 0.0}, "threshold_shift_V": 0.905, "largest_force_left_eV_per_angstrom": 0.133, "dopants": {"Eu": {"effective_coordination_number": 4.74, "oxygen_bond_angstrom": 2.296, "share_of_its_oxygens_on_Si": 0.42, "share_of_its_oxygens_on_Hf": 0.5}, "Pr": {"effective_coordination_number": 5.82, "oxygen_bond_angstrom": 2.455, "share_of_its_oxygens_on_Si": 0.09, "share_of_its_oxygens_on_Hf": 0.73}}, "Si_O_Si_bridges": 44, "oxygens_on_one_Si": 8, "O_O_bonds": 0}, "structure_from_the_learned_potentials": {"cell_angstrom": [10.5, 10.5, 29.0], "elements": "Si O O O O O O O O O Si Si O Si O O O O O Si O O Si Si Si O O Si O O O O O Si Si Si Si O O O Si O Si O O Si O Si O O O O O O O Si Si O O Si O Si Si O O Si O O O O O Si Hf Hf O Hf Hf O O O Hf O Hf O O O O O O O O O O O Hf Hf O O O O O O O O O O O Hf O O O Hf O Hf Hf O Hf O O Hf O Hf Hf O O Hf O O Hf O O Hf Hf O Hf O O O Hf O Hf O O Hf O O O O Eu O Eu O Eu O O Eu Pr Pr O O O Eu Eu O", "tags": "01001000000011111010000110011010001111010101011010101011001001100001111011121212221222222221112211222112122112121211121212221112211121211112122111111111111111111111", "positions_angstrom": [[1.001, 0.464, 6.058], [0.721, 9.154, 9.696], [0.733, 9.462, 5.431], [10.414, 1.648, 5.716], [3.086, 7.363, 14.223], [9.079, 9.995, 8.395], [3.467, 5.588, 7.27], [7.79, 6.24, 5.07], [2.524, 7.428, 5.445], [0.857, 7.606, 7.383], [3.625, 1.691, 6.521], [9.263, 5.832, 5.652], [8.55, 1.14, 12.08], [4.074, 6.304, 13.504], [6.191, 1.755, 12.017], [8.002, 3.827, 12.058], [3.366, 2.18, 11.399], [1.061, 4.887, 7.619], [10.339, 9.892, 12.106], [0.24, 6.236, 8.012], [2.949, 3.075, 7.008], [9.174, 3.035, 7.749], [0.988, 7.881, 5.78], [8.131, 5.202, 11.166], [4.026, 3.272, 10.289], [4.939, 6.402, 5.121], [7.831, 2.153, 5.692], [10.154, 0.968, 11.692], [0.31, 6.328, 9.597], [4.55, 7.909, 7.202], [4.973, 2.348, 9.395], [6.599, 3.22, 7.749], [0.977, 0.293, 7.664], [2.572, 4.368, 7.882], [7.573, 2.357, 11.525], [0.043, 10.408, 8.928], [0.48, 6.197, 11.208], [7.377, 9.306, 10.326], [10.41, 6.859, 5.06], [6.854, 6.131, 11.48], [3.802, 6.824, 6.237], [7.788, 2.307, 9.919], [9.294, 2.764, 6.126], [8.098, 4.781, 9.569], [5.089, 1.95, 5.854], [5.36, 6.113, 10.853], [2.834, 3.958, 9.422], [7.906, 3.385, 8.726], [2.284, 10.134, 11.514], [3.947, 0.714, 7.755], [3.698, 4.729, 13.706], [9.305, 6.053, 7.277], [10.4, 1.072, 10.063], [6.349, 5.993, 7.232], [1.357, 5.02, 11.777], [3.631, 0.5, 11.495], [7.565, 9.588, 8.725], [6.233, 4.165, 5.295], [1.091, 7.614, 11.765], [6.339, 5.727, 5.625], [6.504, 0.295, 8.5], [5.046, 0.805, 8.926], [1.022, 9.138, 11.285], [2.498, 0.951, 5.61], [7.126, 8.416, 7.706], [6.422, 2.822, 6.162], [9.533, 4.225, 5.4], [9.414, 6.014, 11.671], [5.451, 6.955, 9.464], [4.929, 4.528, 10.764], [4.56, 10.479, 10.248], [5.906, 7.376, 7.937], [1.779, 2.839, 19.821], [0.284, 5.652, 18.518], [7.098, 2.874, 15.661], [8.859, 7.058, 23.511], [5.556, 8.288, 19.777], [1.856, 8.313, 21.927], [3.601, 9.121, 20.066], [1.859, 0.338, 22.122], [3.608, 9.725, 22.411], [5.358, 8.313, 21.929], [3.603, 5.129, 18.224], [0.111, 5.909, 23.935], [3.608, 3.102, 23.882], [8.858, 5.586, 22.125], [0.108, 8.348, 23.884], [5.357, 3.062, 21.926], [7.104, 3.101, 23.881], [7.108, 8.351, 23.887], [3.61, 0.662, 23.935], [9.162, 2.196, 17.647], [3.539, 4.06, 20.173], [8.971, 9.847, 18.079], [3.609, 4.474, 22.411], [0.108, 9.723, 22.413], [1.619, 4.067, 18.184], [3.875, 6.531, 16.794], [0.109, 3.1, 23.88], [7.107, 0.661, 23.94], [1.859, 3.063, 21.926], [5.107, 6.42, 19.176], [0.158, 4.232, 20.274], [3.609, 5.911, 23.938], [6.918, 5.611, 16.581], [8.858, 8.313, 21.929], [5.36, 0.337, 22.121], [0.168, 0.494, 18.059], [3.521, 9.396, 16.27], [5.357, 5.588, 22.122], [1.668, 9.387, 18.131], [7.108, 9.724, 22.415], [2.102, 1.534, 18.231], [1.86, 7.058, 23.509], [5.41, 2.752, 19.857], [2.178, 6.529, 18.974], [8.867, 2.968, 19.627], [8.857, 0.337, 22.126], [7.168, 4.284, 20.286], [5.359, 1.808, 23.509], [7.094, 9.528, 20.373], [8.858, 1.809, 23.511], [5.358, 7.058, 23.511], [7.107, 5.912, 23.935], [4.092, 1.333, 19.729], [3.672, 10.496, 18.157], [0.022, 1.735, 19.776], [0.109, 0.661, 23.936], [1.86, 1.81, 23.509], [5.471, 9.374, 18.133], [4.75, 1.194, 16.948], [1.662, 8.281, 19.818], [7.107, 4.474, 22.411], [5.44, 4.01, 18.263], [0.109, 4.474, 22.41], [7.142, 1.843, 19.372], [10.288, 7.227, 19.636], [0.361, 6.395, 16.741], [8.841, 8.705, 19.726], [1.861, 5.588, 22.119], [6.901, 5.486, 18.574], [3.604, 8.352, 23.881], [8.858, 3.063, 21.927], [1.875, 2.632, 16.303], [2.881, 2.088, 14.69], [0.14, 9.627, 20.307], [6.289, 9.921, 14.951], [4.462, 10.475, 12.767], [8.943, 3.856, 16.143], [8.893, 4.675, 18.307], [6.63, 10.14, 12.176], [5.524, 6.319, 14.317], [4.24, 0.387, 14.904], [0.653, 0.946, 16.261], [7.454, 7.367, 19.05], [5.339, 4.301, 15.44], [5.677, 7.877, 16.0], [7.097, 0.881, 17.048], [0.524, 3.661, 15.273], [3.516, 3.912, 16.591], [0.487, 2.038, 12.469], [1.808, 3.507, 13.201], [2.149, 7.634, 16.137], [4.368, 6.786, 11.942]]}, "structure_after_r2SCAN": {"cell_angstrom": [10.5, 10.5, 29.0], "elements": "Si O O O O O O O O O Si Si O Si O O O O O Si O O Si Si Si O O Si O O O O O Si Si Si Si O O O Si O Si O O Si O Si O O O O O O O Si Si O O Si O Si Si O O Si O O O O O Si Hf Hf O Hf Hf O O O Hf O Hf O O O O O O O O O O O Hf Hf O O O O O O O O O O O Hf O O O Hf O Hf Hf O Hf O O Hf O Hf Hf O O Hf O O Hf O O Hf Hf O Hf O O O Hf O Hf O O Hf O O O O Eu O Eu O Eu O O Eu Pr Pr O O O Eu Eu O", "tags": "01001000000011111010000110011010001111010101011010101011001001100001111011121212221222222221112211222112122112121211121212221112211121211112122111111111111111111111", "positions_angstrom": [[1.001, 0.464, 6.058], [0.741, 9.192, 9.715], [0.733, 9.462, 5.431], [10.414, 1.648, 5.716], [3.003, 7.36, 14.097], [9.079, 9.995, 8.395], [3.467, 5.588, 7.27], [7.79, 6.24, 5.07], [2.524, 7.428, 5.445], [0.857, 7.606, 7.383], [3.625, 1.691, 6.521], [9.263, 5.832, 5.652], [8.616, 1.211, 12.082], [4.148, 6.443, 13.436], [6.235, 1.727, 12.116], [7.974, 3.855, 12.064], [3.45, 2.153, 11.406], [1.061, 4.887, 7.619], [10.364, 9.949, 12.117], [0.24, 6.236, 8.012], [2.949, 3.075, 7.008], [9.174, 3.035, 7.749], [0.988, 7.881, 5.78], [8.134, 5.215, 11.153], [4.064, 3.265, 10.27], [4.939, 6.402, 5.121], [7.831, 2.153, 5.692], [10.208, 1.026, 11.683], [0.277, 6.358, 9.594], [4.55, 7.909, 7.202], [5.007, 2.339, 9.388], [6.599, 3.22, 7.749], [0.977, 0.293, 7.664], [2.572, 4.368, 7.882], [7.57, 2.373, 11.544], [0.043, 10.42, 8.926], [0.474, 6.234, 11.195], [7.424, 9.266, 10.318], [10.41, 6.859, 5.06], [6.863, 6.154, 11.459], [3.802, 6.824, 6.237], [7.755, 2.32, 9.936], [9.294, 2.764, 6.126], [8.116, 4.783, 9.567], [5.089, 1.95, 5.854], [5.369, 6.123, 10.823], [2.856, 3.943, 9.42], [7.906, 3.385, 8.726], [2.321, 10.135, 11.56], [3.947, 0.714, 7.755], [3.944, 4.835, 13.633], [9.305, 6.053, 7.277], [10.42, 1.103, 10.052], [6.349, 5.993, 7.232], [1.407, 5.082, 11.718], [3.701, 0.446, 11.497], [7.565, 9.588, 8.725], [6.233, 4.165, 5.295], [1.047, 7.648, 11.777], [6.339, 5.727, 5.625], [6.504, 0.295, 8.5], [5.048, 0.798, 8.914], [1.043, 9.17, 11.301], [2.498, 0.951, 5.61], [7.126, 8.416, 7.706], [6.422, 2.822, 6.162], [9.533, 4.225, 5.4], [9.422, 6.006, 11.695], [5.457, 6.95, 9.444], [4.955, 4.529, 10.755], [4.544, 10.456, 10.201], [5.906, 7.376, 7.937], [2.24, 2.8, 19.669], [0.58, 5.674, 18.476], [7.371, 2.971, 15.576], [9.161, 7.128, 23.342], [5.872, 8.372, 19.647], [2.157, 8.383, 21.758], [3.897, 9.255, 19.908], [2.161, 0.408, 21.952], [3.91, 9.795, 22.241], [5.66, 8.383, 21.76], [3.884, 5.24, 18.099], [0.413, 5.979, 23.765], [3.91, 3.172, 23.712], [9.16, 5.656, 21.956], [0.41, 8.418, 23.714], [5.658, 3.132, 21.756], [7.406, 3.171, 23.712], [7.41, 8.421, 23.717], [3.911, 0.732, 23.766], [9.47, 2.29, 17.556], [3.855, 4.228, 20.05], [9.265, 9.927, 17.937], [3.91, 4.544, 22.241], [0.41, 9.793, 22.244], [1.934, 4.103, 18.119], [4.166, 6.608, 16.647], [0.411, 3.17, 23.71], [7.409, 0.731, 23.771], [2.161, 3.133, 21.756], [5.398, 6.54, 19.01], [0.409, 4.323, 20.154], [3.911, 5.981, 23.768], [7.23, 5.803, 16.464], [9.159, 8.383, 21.76], [5.662, 0.407, 21.952], [0.443, 0.606, 17.899], [3.841, 9.53, 16.204], [5.659, 5.658, 21.953], [1.926, 9.465, 17.99], [7.41, 9.794, 22.246], [2.401, 1.548, 18.009], [2.162, 7.128, 23.34], [5.696, 2.871, 19.682], [2.447, 6.652, 18.763], [9.203, 3.054, 19.501], [9.159, 0.407, 21.957], [7.425, 4.359, 20.144], [5.661, 1.879, 23.34], [7.405, 9.614, 20.224], [9.16, 1.879, 23.341], [5.66, 7.129, 23.342], [7.408, 5.982, 23.766], [4.144, 1.624, 19.688], [3.969, 10.562, 18.034], [0.395, 1.846, 19.616], [0.411, 0.731, 23.766], [2.161, 1.88, 23.339], [5.785, 9.462, 18.024], [5.116, 1.316, 17.0], [1.934, 8.378, 19.661], [7.409, 4.544, 22.241], [5.733, 4.148, 18.114], [0.411, 4.544, 22.24], [7.406, 1.949, 19.23], [10.594, 7.329, 19.482], [0.521, 6.306, 16.658], [9.14, 8.785, 19.577], [2.163, 5.658, 21.949], [7.193, 5.58, 18.451], [3.906, 8.422, 23.711], [9.159, 3.133, 21.757], [2.139, 2.734, 16.202], [3.168, 2.192, 14.641], [0.429, 9.712, 20.16], [6.668, 9.984, 14.878], [4.57, 10.363, 12.729], [9.246, 4.074, 15.998], [9.155, 4.76, 18.233], [6.841, 10.058, 12.262], [5.601, 6.645, 14.215], [4.616, 0.554, 14.825], [0.871, 1.069, 16.105], [7.741, 7.445, 18.961], [5.574, 4.471, 15.305], [6.015, 7.987, 16.008], [7.461, 1.002, 16.922], [0.826, 3.762, 15.158], [3.777, 4.0, 16.512], [0.565, 2.073, 12.462], [2.002, 3.545, 13.094], [2.314, 7.699, 16.084], [4.371, 6.857, 11.855]]}, "notes_on_the_results": {"known_limit": "Where our DFT code holds a lanthanide's 4f shell in the core, it uses pslibrary's PAW files with an added f projector. That projector was set by agreement with VASP, so a repeat in VASP isn't wholly independent. "}, "run_times": ["melt and quench of 2 cells with the learned potential PET-MAD, 64 runs (164 atoms): 2,054 to 5,279 s each on 4 vCPUs (AMD EPYC, Intel Xeon).", "r²SCAN relaxation in VASP, 128 runs (164 atoms): 1,186 to 5,922 s each on 16 vCPUs (AMD EPYC, Intel Xeon).", "HSE06 single point in VASP, 4 runs (164 atoms): 1,214 to 2,394 s each on 16 vCPUs (AMD EPYC)."]}